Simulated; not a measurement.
{"formula": "ZnIn2Te4", "space_group": "I-4", "property": "the gap in a hybrid that is tuned to an exact condition in this crystal", "method": {"name": "an optimally tuned hybrid, starting from the crystal as relaxed in r²SCAN+rVV10", "program": "Our DFT code; Quantum ESPRESSO 7.5 and the patched development version 8.0dev_s227 for the tuning; Wannier90 4.0.3", "run_in": "an optimally tuned hybrid with spin–orbit coupling", "in_general": "It is a PBE-based variant of Wing et al.'s hybrid (arXiv:2012.03278). Exact exchange has a share 1/ε∞ at long range. At short range it is tuned until removing an electron from a valence Wannier function costs its level's depth. Elements beyond Ni bring spin–orbit coupling. On 16 simple solids' measured cells, ours missed measured gaps by 0.13 eV on average, 0.4 at worst, allowing for omitted zero-point motion. Quantum ESPRESSO gives the energies, Wannier90 the function, pydefect the images' term and our DFT code the bands. Our own scripts find the share and the function's level and spread, and take spin–orbit coupling and off-mesh edges from a simpler hybrid.", "caveats": ["With r²SCAN's permittivity in place of a hybrid's, this version's gaps lay 0.1 eV under the published method's on average in 16 solids, and 0.3 eV under at most."]}, "notes": ["The crystal as relaxed in r²SCAN+rVV10 was calculated, with no atom moved, in a hybrid based on PBE whose share of exact exchange changes smoothly with the distance between electrons, from one value to another, and is half-way at 1.3 Å. That distance, set by a range parameter of 0.2 per bohr, is held fixed. Quantum ESPRESSO and Wannier90 tuned the share, and our DFT code gave the bands.", "The share at short range was tuned on a Wannier function of the topmost isolated valence bands (12 per formula unit), the one whose mean level was highest in a first trial. Its centre is at Te, and its spread is 3.37 Å²."], "structure": {"cell": {"a": 6.157, "c": 12.335}, "sites": [["Zn", "2a", 0, 0, 0], ["In", "2b", 0, 0, 0.5], ["In", "2c", 0, 0.5, 0.25], ["Te", "8g", 0.2134, 0.2648, 0.8676]], "relaxed_in": "r²SCAN+rVV10", "starting_structure": "a calculated one from the Materials Project"}, "values": {"band_gap_by_the_optimally_tuned_hybrid_in_eV": 1.64, "excess_of_the_least_direct_gap_over_the_band_gap_by_the_optimally_tuned_hybrid_in_eV": 0, "tuned_share_of_exact_exchange_at_short_range_in_%": 30, "spread_of_the_Wannier_function_that_it's_tuned_on_in_Å²": 3.37}, "notes_on_the_results": {"notes": ["At long range the share is 11.5%, the inverse of the electronic permittivity, which by perturbation theory in r²SCAN is 8.73, the mean of the principal values 8.61, 8.78 and 8.78.", "In exact theory, taking an electron out of the highest filled level costs just that level's depth. A solid's bands are too spread out to show whether a hybrid obeys this, so it is asked of the function. In a cell of 35 atoms, with 0.23 eV added for the hole's periodic images, taking the electron out cost 0.07 eV more than the depth at a share of 25%, and within 0.01 eV of the depth at a share of 30%. A straight line through those gives the tuned share, 30.0%. An error of a tenth in the images' term would move that by 1.6 points.", "Band gap in the tuned hybrid, with spin–orbit coupling: 1.64 eV, direct, at Γ. Without the coupling the band gap is 1.96 eV. The change that the coupling makes was found on a coarser k-mesh."]}, "run_times": {"this_calculation": ["Our DFT code, r²SCAN DFPT permittivity and Born charges with their ground state (7 atoms, 5×5×5 k-mesh, 9×9×9 k-mesh for the density and further k-points of its own for the field's response): 2.9 min on 4 vCPUs (Intel Xeon 6975P-C).", "pydefect, image-charge correction: 2 s on 4 vCPUs (AMD EPYC).", "Our DFT code, PBE-based global hybrid single point with band energies, 2 runs (7 atoms): 22 s (32 k-points, bands at 1 k-point) and 47 s (75 k-points, bands at 3 k-points) on 16 vCPUs (AMD EPYC).", "Our DFT code, range-separated hybrid single point, 2 runs (7 atoms): 29 s (75 k-points) and 44 s (32 k-points) on 16 vCPUs.", "Our DFT code, r²SCAN+SOC single point with band energies (7 atoms, 32 k-points, with a search for the band edges over many further k-points): 18 s on 16 vCPUs (Intel Xeon).", "Our DFT code, PBE-based global hybrid+SOC single point (7 atoms, 32 k-points): 2.5 min on 16 vCPUs (AMD EPYC)."]}}